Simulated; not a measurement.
{"formula": "CsThS3", "space_group": "C2/m", "property": "band gap", "method": {"name": "HSE06, without phonons or spin–orbit coupling, but for the values that name the coupling", "program": "dft", "known_error": "In our tests on 150 semiconductors to which it gave 1 to 4 eV, HSE06 missed the measured gap by 0.3 eV on average, and was up to about 1 eV too narrow in ionic ones."}, "notes": ["The change that spin–orbit coupling makes to the gap is from HSE06 made self-consistent with it.", "Coordinates of k are in the reciprocal axes of the conventional cell."], "values": {"band_gap_eV": 2.68, "gap_type": "indirect", "valence_top_at": "zone-boundary point k = (1, 0, 0)", "conduction_bottom_at": "zone-boundary point k = (1, 0, −0.5)", "least_direct_gap_eV": 2.74, "least_direct_gap_at": "zone-boundary point k = (1, 0, −0.5)", "band_gap_with_spin_orbit_eV": 2.68, "least_direct_gap_with_spin_orbit_eV": 2.74}, "structure": {"cell": {"a": 17.866, "b": 4.232, "c": 9.993, "beta": 124.15}, "sites": [["Cs", "4i", 0.0961, 0, 0.4354], ["Th", "4i", 0.3269, 0, 0.9271], ["S", "4i", 0.15, 0, 0.8595], ["S", "4i", 0.2294, 0, 0.2847], ["S", "4i", 0.4789, 0, 0.8796]], "relaxed_in": "r²SCAN+rVV10", "starting_structure": "a calculated one from the Alexandria database"}, "ground_state": {"method": "r²SCAN+rVV10", "program": "dft", "energy_above_hull_meV_per_atom": 68, "band_gap_eV": 1.85, "band_gap_with_spin_orbit_eV": 1.85, "magnetic_order": "none"}, "run_times": {"this_property": ["HSE06 single point with band energies, 2 runs (10 atoms): 11 s (16 k-points, bands at 1 k-point) and 27 s (54 k-points, bands at 4 k-points) on 16 vCPUs (Intel Xeon).", "HSE06+SOC single point with band energies (10 atoms, 16 k-points, bands at 1 k-point): 40 s on 16 vCPUs (AMD EPYC).", "Together these used 21 vCPU-minutes."]}}